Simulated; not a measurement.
{"formula": "Ba3P4O13", "space_group": "P1", "property": "Bader charges", "method": {"name": "r²SCAN, with Bader's analysis of the density", "program": "our DFT code", "known_error": "In our tests on over 100 crystals, our DFT code's and VASP's mean charges of an element differed by 0.01 e in the median, and by about 0.3 e at most, in perchlorates, where our DFT code's match a calculation with all the electrons."}, "notes": ["Sites are numbered by element in the order of the structure's list, and are given only where an element's atoms differ by 0.05 e or more.", "A Bader charge is not an oxidation state: in a salt it's usually smaller, and in an alloy it also counts how the atoms share the space.", "Our own script averages the atoms' charges, and gives any maximum of the density on a bond between two like atoms of a non-metal or metalloid to those atoms.", "The remaining notes are on the crystal's structure and ground state.", "The gap in r²SCAN is typically 20 to 30% too narrow, by our tests."], "values": {"mean_charges_e": {"Ba": 1.71, "P": 3.86, "O": -1.58}, "charges_of_unlike_sites_e": {"O1": -1.57, "O2": -1.58, "O3": -1.58, "O4": -1.58, "O5": -1.56, "O6": -1.61, "O7": -1.58, "O8": -1.57, "O9": -1.57, "O10": -1.63, "O11": -1.58, "O12": -1.61, "O13": -1.56}, "mean_basin_volumes_Å3": {"Ba": 24.5, "P": 2.8, "O": 16.8}}, "structure": {"cell": {"a": 5.707, "b": 7.271, "c": 8.041, "alpha": 83.44, "beta": 75.96, "gamma": 70.61}, "sites": [["Ba", "1a", 0, 0, 0], ["Ba", "1a", 0.2882, 0.1737, 0.4493], ["Ba", "1a", 0.6488, 0.5931, 0.2227], ["P", "1a", 0.3073, 0.3934, 0.038], ["P", "1a", 0.6312, 0.7955, 0.762], ["P", "1a", 0.6443, 0.3769, 0.6998], ["P", "1a", 0.9709, 0.7796, 0.4226], ["O", "1a", 0.0354, 0.5618, 0.413], ["O", "1a", 0.1009, 0.2981, 0.1056], ["O", "1a", 0.1913, 0.8606, 0.3614], ["O", "1a", 0.2145, 0.6129, 0.0457], ["O", "1a", 0.3893, 0.9093, 0.7082], ["O", "1a", 0.4036, 0.3445, 0.8337], ["O", "1a", 0.5375, 0.2961, 0.1185], ["O", "1a", 0.5802, 0.4002, 0.5276], ["O", "1a", 0.6516, 0.8365, 0.9357], ["O", "1a", 0.6738, 0.5669, 0.7627], ["O", "1a", 0.7497, 0.8933, 0.3371], ["O", "1a", 0.871, 0.8255, 0.6281], ["O", "1a", 0.8818, 0.2176, 0.7213]], "relaxed_in": "r²SCAN", "starting_structure": "a calculated one from the Materials Project"}, "ground_state": {"method": "r²SCAN", "program": "our DFT code", "energy_above_hull_meV_per_atom": 2, "magnetic_order": "none"}, "run_times": {"this_property": ["Our DFT code, r²SCAN single point with Bader charges (20 atoms, 140 k-points): 26 s on 16 vCPUs (AMD EPYC)."]}}